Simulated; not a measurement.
{"formula": "BaSrCu2Se2F2", "space_group": "P4mm", "property": "point defect", "of": {"defect": "Sr vacancy"}, "method": {"name": "DD-RSH-CAM supercell at one k-point, with the atoms held where r²SCAN left them after a search in PBEsol, and corrected for its size", "program": "VASP 6.6.1, with our DFT code for the band gap and the permittivities, and pydefect 0.10.1 for the correction"}, "notes": ["Charges from +2 to −2 were calculated, in a supercell of 64 atoms whose images lie 11.7 Å apart. There, at one mean-value k-point, away from Γ, VASP relaxed 13 defect structures with PBEsol, and then, with r²SCAN, the best at each charge that the defect held. A relaxation stops, often at its first step in the second functional, once it is predicted to gain under 4 meV more in the first or 8 meV in the second, and that gain is counted. One that runs out of steps may have up to 50 meV left. The size correction (after Kumagai and Oba) uses a static permittivity of 11.9 to 13.1 by axis.", "The remaining notes are on the crystal's structure and ground state.", "r²SCAN puts Cu's and Ag's filled d levels too high, so such a compound's gap is typically 0.6 to 1.1 eV too narrow, and can close."], "caution": "Some of these results are doubtful; see the notes after them.", "values": {"host_band_gap_eV": 3.45, "stable_charges": null, "transition_levels": [{"charges": "0/-1", "above_valence_band_eV": null, "below_conduction_band_eV": null}, {"charges": "-1/-2", "above_valence_band_eV": null, "below_conduction_band_eV": null}]}, "structure": {"cell": {"a": 4.134, "c": 9.022}, "sites": [["Ba", "1a", 0, 0, 0], ["Sr", "1b", 0.5, 0.5, 0.3323], ["Cu", "2c", 0.5, 0, 0.659], ["Se", "1a", 0, 0, 0.501], ["Se", "1b", 0.5, 0.5, 0.8199], ["F", "2c", 0.5, 0, 0.1803]], "relaxed_in": "r²SCAN", "starting_structure": "a calculated one from the Open Quantum Materials Database"}, "ground_state": {"method": "r²SCAN", "program": "our DFT code", "energy_above_hull_meV_per_atom": 6, "magnetic_order": "none"}, "notes_on_the_results": {"notes": ["VASP then ran DD-RSH-CAM on two of the defect's structures and on the perfect cell, with the atoms held. Those are the states that were stable in r²SCAN or might become so, and the hybrid hasn't tested any other charge. The valence-band top is the perfect cell's highest level, moved by r²SCAN's step from its k-point to the true top, and the gap of 3.4 eV is DD-RSH-CAM's by our DFT code. DD-RSH-CAM's share of exact exchange falls from 100% at short range to 18% at long range, which is the inverse of the crystal's electronic permittivity, and is half way between at 0.4 Å. In our tests DD-RSH-CAM gives Cu₂O its measured gap, but makes those of CuCl, CuBr and CuI 0.5 to 0.8 eV too wide.", "As the Fermi level rises through the gap, the defect's charge seems to go from 0 to −1, then −2. (0/−1) isn't settled: at a charge of 0, a further hole may well be held like the one before it, but this method can't show by how much. (−1/−2) isn't settled: at a charge of −1, no state was found that holds its hole, but with a calculated band mass of 1.2 free-electron masses that would be bound too tightly for a hydrogen-like model. It isn't known whether the defect can turn positive.", "Counting from the valence-band top, the study from r²SCAN's energies, in HSE06's gap of 2.5 eV, has (0/−1) not settled; (−1/−2) not settled. Not all of that study's levels are settled.", "At a charge of −2, its 4 nearest F (at first 2.48 Å away) move about 0.3 Å outwards.", "In DD-RSH-CAM some of the charge is in a band at a charge of −1, so that state is left out.", "At a charge of 0 at least one starting structure didn't settle, or rearranged the whole cell, and is left out. At a charge of 0 or above, the vacancy's holes can bond the anions around it in many ways. So further starting structures brought those anions together, or moved one towards the empty site. The most promising new structures, if any, were also relaxed in r²SCAN, and count where it finds them clearly lower. A still lower one isn't ruled out.", "These further numbers aren't settled. A state at a charge of −1 isn't counted, since some of the charge is in a band. If it is counted, then by DD-RSH-CAM's own states, at −1 and −2, (−1/−2) lies 0.70 eV above the valence-band top. The energy of so spread a hole depends on the cell. At its one k-point, the perfect crystal's highest filled level lies 0.06 eV below the valence-band top, and the hole gains up to 0.31 eV by exchange with itself."], "on_the_method": {"known_error": "This sort of defect wasn't checked systematically, but donors' levels deeper than 0.1 eV were 0.4 eV from measured ones on average, and anion vacancies' 0.2 eV."}}, "run_times": {"this_property": ["Our DFT code, r²SCAN DFPT permittivity and Born charges with their ground state (8 atoms, 100 k-points, further k-points of its own for the field's response): 73 s on 4 vCPUs (AMD EPYC).", "Our DFT code, RPA@r²SCAN dielectric matrix at one q-point with its ground state (8 atoms, 4 k-points, 643 empty bands, 150 eV screening cutoff): 7 s on 16 vCPUs (AMD EPYC).", "Our DFT code, DD-RSH-CAM single point (8 atoms, 64 k-points): 43 s on 16 vCPUs (Intel Xeon).", "Our DFT code, r²SCAN single point (8 atoms, 64 k-points): 7 s on 4 vCPUs (Intel Xeon).", "Our DFT code, HSE06 single point (8 atoms, 64 k-points): 15 s on 16 vCPUs (AMD EPYC).", "Our DFT code, r²SCAN single point with band energies (8 atoms, 128 k-points, bands at 4 k-points): 12 s on 4 vCPUs (Intel Xeon).", "Our DFT code, r²SCAN DFPT Γ-point phonons, permittivity and Born charges with their ground state (8 atoms, 100 k-points, further k-points of its own for the field's response): 36 s on 16 vCPUs (AMD EPYC).", "pydefect, finite-size charge corrections, 8 runs: 1 to 2 s each on 4 vCPUs, summing to 15 s.", "Its runs, timed or not, include those on the perfect crystal, and the semilocal search for the defect's structures."]}}